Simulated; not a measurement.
{"material": "Fm-3m Ir(111) on I4/mcm W₅Si₃(101)", "family": "joints between two conductors", "design": {"substrate": "W5Si3", "film": "Ir", "fit": 1}, "method": "One abrupt interface between two stoichiometric slabs in vacuum, at 0 K, with the film strained to the substrate. Indices are on the axes of each space group's standard setting. Each crystal was relaxed beforehand in r²SCAN+rVV10 in VASP. The learned potential PET-MAD ranked its faces and endings, and with D3 chose the arrangement, and but for magnetic metals and some other magnets set the film's thinning and inner displacements and each slab's far face, which DFT holds as they are. r²SCAN+rVV10 in our DFT code (PAW, 480 eV, dipole correction) relaxed up to 6 Å on each side of the interface, and the same atoms of each slab alone, for up to three pairs of endings. The values are those of the pair with the highest work of separation less the cost of its two cuts, which is the potential's less what the bare slabs gain in DFT.", "check_against_measurements": {"summary": "The works were compared with published values for 30 pairs. The 6 pairs of solid elements, whose values rest on estimated surface energies, were 0.27 J/m² off (root mean square), but the 24 of a metal on a carbide, nitride or boride, mostly measured as liquid drops and then raised by 28% (the median by which the solid metals' calculated surface energies exceed their liquids' measured surface tensions), were 1.3 J/m² too high on average, and their differences hardly beat predicting none (1.15 against 1.26 J/m²). The work functions of 41 faces, nearly all of elements, were 0.31 eV off, and 0.11 eV too low on average. Works between other compounds, and the distance, are unchecked. About a fifth of the library was added after this comparison: most of its magnets, ordered alloys and semimetals, every crystal of over 24 atoms, and those with Pr, Nd or a noble gas.", "properties": {"work of separation": {"bar": "missed, with an error in a change of 1.18 J/m², against a bar of 0.45 and 1.44 for predicting no change", "least_change_taken_as_resolved": "1.45 J/m²"}, "contact potential": {"bar": "missed, with an error in a change of 0.41 eV, against a bar of 0.30 and 0.82 for predicting no change", "least_change_taken_as_resolved": "0.45 eV"}}}, "warnings": ["Nothing tests how far the two crystals would react in time, or whether this interface could be grown. Other faces, endings or oxygen contents can give very different values."], "substrate": {"formula": "W5Si3", "space_group": "I4/mcm", "lattice_lengths_A": [9.595, 9.595, 4.925], "face": "(101)", "cells_in_the_ending": 1, "outer_planes_before_relaxing": "W, WSi at 0.5 Å, W₂Si at 0.8 Å, Si at 1.1 Å", "on_the_relaxed_bare_face": "each element's outermost atom lies at a depth of 0.0 Å for W and 0.1 Å for Si", "bare_work_function_eV": 4.78}, "film": {"formula": "Ir", "space_group": "Fm-3m", "lattice_lengths_A": [3.833, 3.833, 3.833], "face": "(111)", "cells_in_the_ending": 1, "outer_planes_before_relaxing": "Ir, Ir at 2.2 Å", "note": "The lattice lengths are the unstrained crystal's, and the bare levels the strained film's.", "bare_work_function_eV": 5.61}, "fit": "8 cells of Ir(111) on 1 of W₅Si₃(101), with [21-3] along [1-1-1], in 51.7 Å² and 96 atoms; the film is strained by +2.2% and −0.5% in the plane and −0.3% along its normal", "values": {"work_of_separation_J_per_m2": 5.47, "shortest_distance_across_A": 2.41, "contact_potential_eV": 0.83}, "standard_errors": {}, "definitions": {"work_of_separation_J_per_m2": "The energy to part the interface into two relaxed slabs, with the film still strained.", "shortest_distance_across_A": "The shortest distance between an atom of the substrate and one of the film.", "contact_potential_eV": "The film's work function less the substrate's, on the bare faces that join."}, "search": ["the learned potential PET-MAD, with D3's dispersion, relaxed 48 placings of 3 pairs of endings, and has a work of separation of 5.44 J/m² for this one", "W₅Si₃ ends, before relaxing and in one cell of its face, in W, WSi at 0.5 Å, W₂Si at 0.8 Å, Si at 1.1 Å"], "other_endings": ["in the same DFT with W₅Si₃ ending in WSi, W₂Si at 0.4 Å, Si at 0.7 Å, W at 1.1 Å, which ranks 0.43 J/m² behind: contact potential +0.93 eV and work of separation 5.29 J/m², with a bare work function of 4.68 eV for W₅Si₃ and Ir–Si nearest across (its joined cell's furthest atom, of Si, moved 0.31 Å)", "in the same DFT with W₅Si₃ ending in W, W at 0.7 Å, WSi at 1.2 Å, W₂Si at 1.5 Å, which ranks 0.65 J/m² behind: contact potential +1.19 eV and work of separation 5.08 J/m², with a bare work function of 4.42 eV for W₅Si₃ and Ir–Si nearest across (its joined cell's furthest atom, of Ir, moved 0.57 Å)"], "bonding": "shortest distance across 2.41 Å (Ir–Si, the film's atom first); contacts within 1.17 times their covalent radii and 0.7 Å of both atoms' shortest: Ir–Si 17.4 per nm² at 2.41–2.75 Å, Ir–W 25.1 per nm² at 2.59–3.27 Å", "structure": {"cell_A": [[7.218, 0.0, 0.0], [0.84, 7.169, 0.0], [0.0, 0.0, 38.4]], "symbols": "W Si W W Si W Si W W Si W W Si W Si W W Si W W Si W Si W W Si W W Si W Si W W Si W W Si W Si W W Si W W Si W Si W Ir Ir Ir Ir Ir Ir Ir Ir Ir Ir Ir Ir Ir Ir Ir Ir Ir Ir Ir Ir Ir Ir Ir Ir Ir Ir Ir Ir Ir Ir Ir Ir Ir Ir Ir Ir Ir Ir Ir Ir Ir Ir Ir Ir Ir Ir Ir Ir", "substrate_atoms": 48, "positions_from_the_learned_potential_A": [[6.86, 3.23, 6.94], [3.03, 0.55, 7.13], [5.95, 6.19, 7.44], [0.5, 0.77, 7.28], [4.47, 4.11, 7.11], [2.23, 2.97, 7.71], [1.09, 5.26, 7.46], [5.06, 1.73, 8.13], [3.24, 5.76, 8.71], [7.35, 2.3, 9.31], [6.1, 4.46, 9.4], [7.82, 6.93, 9.46], [3.8, 3.39, 9.57], [2.41, 1.17, 9.71], [5.23, 6.82, 9.91], [1.45, 4.17, 10.32], [5.27, 1.8, 10.95], [2.33, 6.33, 11.32], [4.31, 4.81, 11.6], [6.99, 6.2, 11.7], [2.95, 2.63, 11.74], [0.61, 1.52, 11.83], [6.55, 3.67, 12.08], [3.46, 0.21, 12.48], [1.58, 4.27, 13.14], [5.71, 0.81, 13.55], [4.42, 2.99, 13.77], [6.12, 5.45, 13.91], [2.11, 1.86, 13.91], [1.6, 6.84, 13.99], [3.56, 5.33, 14.31], [7.01, 2.67, 14.66], [3.58, 0.31, 15.39], [0.6, 4.79, 15.76], [2.61, 3.3, 15.96], [5.24, 4.76, 16.16], [1.27, 1.11, 16.09], [6.24, 0.03, 16.09], [4.93, 2.23, 16.21], [2.55, 5.88, 16.89], [7.14, 2.7, 17.53], [4.41, 6.23, 18.47], [2.62, 1.54, 18.16], [4.49, 3.63, 18.32], [0.44, 0.23, 18.49], [6.86, 5.37, 18.24], [1.89, 4.03, 18.51], [5.22, 0.94, 18.38], [1.59, 2.93, 31.46], [2.65, 1.75, 29.31], [3.11, 3.25, 27.12], [1.57, 2.97, 24.89], [2.63, 1.76, 22.73], [3.06, 3.23, 20.46], [2.18, 0.24, 31.46], [4.07, 6.23, 29.31], [3.7, 0.56, 27.12], [2.16, 0.26, 24.91], [4.06, 6.24, 22.7], [3.66, 0.57, 20.5], [6.21, 3.83, 31.46], [7.26, 2.64, 29.31], [0.51, 4.15, 27.12], [6.19, 3.85, 24.91], [7.24, 2.66, 22.72], [0.49, 4.14, 20.48], [6.79, 1.14, 31.46], [1.47, 7.12, 29.31], [1.1, 1.46, 27.12], [6.78, 1.15, 24.89], [1.45, 7.15, 22.7], [1.08, 1.48, 20.44], [1.0, 5.62, 31.46], [2.06, 4.44, 29.31], [2.53, 5.94, 27.12], [0.99, 5.65, 24.9], [2.04, 4.45, 22.69], [2.52, 5.95, 20.49], [4.19, 2.03, 31.46], [5.25, 0.85, 29.31], [5.71, 2.35, 27.12], [4.17, 2.06, 24.9], [5.23, 0.89, 22.71], [5.72, 2.41, 20.44], [5.62, 6.51, 31.46], [6.68, 5.33, 29.31], [7.14, 6.84, 27.12], [5.59, 6.54, 24.88], [6.66, 5.35, 22.72], [7.15, 6.85, 20.48], [3.6, 4.72, 31.46], [4.66, 3.54, 29.31], [5.13, 5.04, 27.12], [3.58, 4.74, 24.9], [4.64, 3.56, 22.71], [5.14, 5.06, 20.45]], "relaxed_positions_A": [[6.86, 3.23, 6.94], [3.03, 0.55, 7.13], [5.95, 6.19, 7.44], [0.5, 0.77, 7.28], [4.47, 4.11, 7.11], [2.23, 2.97, 7.71], [1.09, 5.26, 7.46], [5.06, 1.73, 8.13], [3.24, 5.76, 8.71], [7.35, 2.3, 9.31], [6.1, 4.46, 9.4], [7.82, 6.93, 9.46], [3.8, 3.39, 9.57], [2.41, 1.17, 9.71], [5.23, 6.82, 9.91], [1.45, 4.17, 10.32], [5.27, 1.8, 10.95], [2.33, 6.33, 11.32], [4.31, 4.81, 11.6], [6.99, 6.2, 11.7], [2.95, 2.63, 11.74], [0.61, 1.52, 11.83], [6.55, 3.67, 12.08], [3.46, 0.21, 12.48], [1.58, 4.27, 13.14], [5.71, 0.81, 13.55], [4.42, 3.01, 13.81], [6.14, 5.44, 13.94], [2.12, 1.85, 13.93], [1.63, 6.83, 13.97], [3.56, 5.33, 14.3], [7.01, 2.66, 14.63], [3.61, 0.3, 15.4], [0.57, 4.77, 15.82], [2.61, 3.3, 15.98], [5.21, 4.8, 16.21], [1.28, 1.1, 16.12], [6.26, 0.03, 16.09], [4.95, 2.24, 16.24], [2.56, 5.89, 16.92], [7.14, 2.68, 17.57], [4.41, 6.23, 18.55], [2.61, 1.55, 18.22], [4.5, 3.6, 18.39], [0.44, 0.23, 18.56], [6.84, 5.38, 18.28], [1.89, 4.04, 18.57], [5.23, 0.92, 18.41], [1.59, 2.89, 31.49], [2.65, 1.71, 29.34], [3.12, 3.21, 27.15], [1.57, 2.93, 24.94], [2.62, 1.73, 22.78], [3.06, 3.2, 20.51], [2.18, 0.2, 31.49], [4.08, 6.19, 29.34], [3.7, 0.52, 27.15], [2.16, 0.22, 24.95], [4.06, 6.2, 22.75], [3.67, 0.56, 20.55], [6.21, 3.79, 31.49], [7.27, 2.61, 29.34], [0.51, 4.11, 27.15], [6.19, 3.82, 24.95], [7.25, 2.61, 22.76], [0.48, 4.12, 20.53], [6.8, 1.1, 31.49], [1.48, 7.09, 29.34], [1.1, 1.42, 27.15], [6.79, 1.12, 24.94], [1.47, 7.1, 22.76], [1.1, 1.45, 20.53], [1.01, 5.58, 31.49], [2.06, 4.4, 29.34], [2.53, 5.9, 27.15], [0.99, 5.61, 24.95], [2.04, 4.42, 22.75], [2.52, 5.91, 20.48], [4.2, 2.0, 31.49], [5.25, 0.81, 29.34], [5.72, 2.32, 27.15], [4.17, 2.02, 24.95], [5.23, 0.85, 22.77], [5.72, 2.37, 20.5], [5.62, 6.48, 31.49], [6.68, 5.29, 29.34], [7.15, 6.8, 27.15], [5.59, 6.5, 24.93], [6.67, 5.31, 22.78], [7.13, 6.84, 20.53], [3.61, 4.68, 31.49], [4.67, 3.5, 29.34], [5.13, 5.01, 27.15], [3.59, 4.71, 24.94], [4.64, 3.53, 22.77], [5.16, 5.02, 20.5]], "largest_force_eV_per_A": 0.069}, "run_times": ["structure search with the learned potential PET-MAD and D3 (96 atoms): 154 s on 16 vCPUs (Intel Xeon).", "r²SCAN+rVV10 relaxation of a slab in our DFT code, 7 runs (48 to 96 atoms): 40 to 207 s each on 16 vCPUs (AMD EPYC, Intel Xeon).", "r²SCAN+rVV10 single point of a slab in our DFT code, 3 runs (96 atoms): 136 to 326 s each on 60 vCPUs (AMD EPYC, Intel Xeon).", "r²SCAN+rVV10 single point of a slab in our DFT code, 4 runs (48 atoms): 43 to 81 s each on 16 vCPUs (AMD EPYC, Intel Xeon)."]}